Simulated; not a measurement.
{"formula": "Ta3Co5", "space_group": "Cmcm", "property": "Bader charges", "method": {"name": "r²SCAN, with Bader's analysis of the density", "program": "our DFT code", "known_error": "In our tests on over 100 crystals, our DFT code's and VASP's mean charges of an element differed by 0.01 e in the median, and by about 0.3 e at most, in perchlorates, where our DFT code's match a calculation with all the electrons."}, "notes": ["Sites are numbered by element in the order of the structure's list, and are given only where an element's atoms differ by 0.05 e or more.", "A Bader charge is not an oxidation state: in a salt it's usually smaller, and in an alloy it also counts how the atoms share the space.", "Our own script averages the atoms' charges, and gives any maximum of the density on a bond between two like atoms of a non-metal or metalloid to those atoms.", "Electrons between the atoms, as in an electride, count as an atom's unless the density has a maximum there.", "The values leave out spin–orbit coupling.", "The remaining notes are on the crystal's structure and ground state.", "r²SCAN puts the magnetic metals Cr, Fe and Co too low in energy beside many of their compounds, so one that has been made can seem unstable, most of all where that element is among its competing phases.", "r²SCAN can give a metal moments that are too large, or that the real one lacks, and can choose the wrong order."], "caution": "The crystal's structure or ground state is in some doubt; see the notes after the results.", "structure": {"cell": {"a": 8.002, "b": 6.37, "c": 8.359}, "sites": [["Ta", "4c", 0, 0.021, 0.25], ["Ta", "8e", 0.291, 0, 0], ["Co", "4c", 0, 0.4877, 0.25], ["Co", "8f", 0, 0.2096, 0.5078], ["Co", "8g", 0.2373, 0.7472, 0.25]], "relaxed_in": "r²SCAN", "starting_structure": "a calculated one from the Alexandria database"}, "values": {"mean_charges_e": {"Ta": 1.13, "Co": -0.68}, "charges_of_unlike_sites_e": {"Ta1": 1.07, "Ta2": 1.16, "Co1": -0.26, "Co2": -0.91, "Co3": -0.65}, "mean_basin_volumes_Å3": {"Ta": 13.5, "Co": 13.2}}, "ground_state": {"method": "r²SCAN", "program": "our DFT code", "energy_above_hull_meV_per_atom": 47, "magnetic_order": "antiferromagnetic", "kind_of_order_is_decided_in_this_method": false}, "notes_on_the_results": {"notes": ["The remaining notes are on the crystal's structure and ground state.", "The crystal's relaxation moved far from the starting structure.", "The magnetic order is undecided, since the lowest states are too close to rank with confidence."]}, "run_times": {"this_property": ["Our DFT code, r²SCAN single point with Bader charges (32 atoms, 240 k-points, spin-polarised): 2.6 min on 16 vCPUs (AMD EPYC)."]}}